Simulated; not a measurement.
{"formula": "Tl2RhF6", "space_group": "P-3m1", "property": "refractive index and optical absorption", "method": {"name": "r²SCAN by independent particles, moved to HSE06's gap, without excitons, local fields, phonons or spin–orbit coupling", "program": "dft", "known_error": "In our test on PbTe, whose gap spin–orbit coupling nearly closes, this method falsely made it a solar cell of 28% efficiency."}, "notes": ["Spin–orbit coupling, which is left out, may change the gap and this spectrum.", "The onsets share the error of HSE06's gap. In our one test on a magnet of a 4d or 5d metal HSE06's gap was about 2 eV wider than the measured one, and in 44 magnetic insulators of 3d metals it missed by 0.7 eV on average.", "The remaining notes are on the crystal's structure and ground state.", "With spin–orbit coupling a gap in r²SCAN is usually too narrow, so it needn't be nearer the real one than the gap without.", "The magnetic orders were compared without spin–orbit coupling, which is strong on Rh, and can change which is lowest.", "r²SCAN can choose the wrong magnetic order, or give one to a crystal that really has none."], "caution": "Some of these results are doubtful; see the notes after them.", "structure": {"cell": {"a": 5.925, "c": 4.761}, "sites": [["Tl", "2d", "1/3", "2/3", 0.295], ["Rh", "1a", 0, 0, 0], ["F", "6i", 0.1563, 0.8437, 0.7765]], "relaxed_in": "r²SCAN", "starting_structure": "a calculated one from the Open Quantum Materials Database"}, "values": {"refractive_index_at_long_wavelengths": 1.92, "electronic_permittivity": 3.68, "refractive_index_at_589_nm": 2.06, "refractive_index_at_589_nm_by_polarisation": {"across c": 2.05, "along c": 2.09}, "birefringence_at_long_wavelengths": 0.012, "birefringence_at_589_nm": 0.043, "abbe_number": null, "onset_of_direct_absorption_at_1_per_μm_eV": 1.84, "onset_above_band_gap_eV": 0.07, "onset_of_direct_absorption_at_10_per_μm_eV": 2.91, "direct_absorption_at_589_nm_per_μm": 3.7, "efficiency_of_an_ideal_solar_cell_0.5_μm_thick_by_direct_absorption_percent": 17.2}, "ground_state": {"method": "r²SCAN", "program": "dft", "energy_above_hull_meV_per_atom": 10, "magnetic_order": "antiferromagnetic"}, "notes_on_the_results": {"notes": ["Spin–orbit coupling takes much of r²SCAN's gap, so this spectrum, which lacks it, may be far from the real one.", "Every transition is moved up by 1.46 eV, which makes the least direct gap 1.84 eV, as in HSE06. The band gap in HSE06 is 1.77 eV, and without phonons nothing is absorbed between the two.", "The transition across r²SCAN's least direct gap is forbidden or nearly so: its Kane energy 2|p|²/m is under 0.01 eV. No transition at that point up to 3.0 eV higher has a mean Kane energy of 1 eV.", "Some polarisation reaches 1 per μm at 1.84 eV, and at 2.08 eV all of them do, a spread of 0.24 eV. By axis, it is first reached at 1.84 eV across c and 2.08 eV along c. In between, the strongest absorption falls back to 0.93 per μm, at 2.04 eV.", "Up to 9 eV, the mean ε₂, smoothed by 0.1 eV, has 5 peaks, of which the lowest in energy and the most prominent are 0.43 at 2.1 eV, 2.6 at 4.8 eV, 2.7 at 5.8 eV and 9.3 at 8.6 eV.", "Light of 589 nm lies above the direct gap, so the index there is the real part of a complex one, which we haven't tested and which can change fast with the wavelength. The mean index doesn't rise from 656 nm to 486, where it is 2.03 and 1.96, so it has no Abbe number.", "Sunlight (AM1.5G) offers 20.5 mA/cm² above the band gap of 1.77 eV, of which a film 500 nm thick on a mirror, with no reflection at its front, absorbs 12.8 by direct transitions. With only the radiative loss of a perfect absorber with that gap, a film's efficiency would be 17.2%. That is as uncertain as the absorption near the edge.", "The shift exceeds the gap that it corrects, so the strength of the absorption near the edge is uncertain. Where that absorption is strong, the index is uncertain too, even at long wavelengths. In a magnet one shift for all transitions is crude, and those within an ion's own shell, which colour many such crystals, are missing. With Tl, spin–orbit coupling could lower the edge by anything from almost nothing to about 1.2 eV, and no value from this spectrum is corrected for that. If p, d or f levels of Tl form a band edge, spin–orbit coupling mixes them, which can brighten a weak or forbidden transition, though not one that parity forbids, and can shrink the spread between polarisations.", "The remaining notes are on the crystal's structure and ground state.", "Without a U, the gap in r²SCAN of a compound with moments on an open d shell can be several times too narrow."]}, "run_times": {"this_property": ["HSE06 single point with band energies (18 atoms, 36 k-points, bands at 3 k-points, spin-polarised): 3.6 min on 16 vCPUs (Intel Xeon).", "PBEsol+U single point, 2 runs (18 atoms, 18 k-points, spin-polarised): 7 to 8 s each on 4 vCPUs (Intel Xeon).", "PBEsol+U search for the lowest filling of the orbitals (18 atoms, 18 k-points, spin-polarised, light settings): 1.9 min on 4 vCPUs (Intel Xeon).", "HSE06 single point with band energies (18 atoms, 36 k-points, bands at 3 k-points, spin-polarised): 88 s on 16 vCPUs (Intel Xeon).", "r²SCAN single point with independent-particle optics (18 atoms, 192 k-points, 155 bands, k·p interpolation between the k-points, spin-polarised): 53 s on 16 vCPUs (Intel Xeon).", "r²SCAN single point with independent-particle optics (18 atoms, 192 k-points, 1 k-point for the optics, 32 empty bands, spin-polarised): 19 s on 16 vCPUs (Intel Xeon).", "Together these used 1.8 vCPU-hours."]}}